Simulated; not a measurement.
{"formula": "MoO3", "space_group": "Pnma", "property": "band gap", "method": {"name": "HSE06, without phonons or spin–orbit coupling, but for the values that name the coupling", "program": "dft", "known_error": "In our tests on 25 oxides of early transition metals to which it gave 2 to 4 eV, HSE06 missed the measured gap, mostly an edge of absorption, by 0.4 eV on average, and was usually too wide."}, "notes": ["Coordinates of k are in the reciprocal axes of the conventional cell.", "The remaining notes are on the crystal's structure and ground state.", "A real form can lie above another if it is made at high pressure or temperature. DFT can also misrank two forms, as r²SCAN puts rutile above anatase, and hcp Co above bcc."], "caution": "The crystal's structure or ground state is in some doubt; see the notes after the results.", "values": {"band_gap_eV": 3.28, "gap_type": "indirect", "valence_top_at": "zone-boundary point k = (0, 0.5, 0.5)", "conduction_bottom_at": "Γ", "least_direct_gap_eV": 4.23, "least_direct_gap_at": "Γ", "band_gap_with_spin_orbit_eV": 3.28}, "measured": ["The measured band gap is about 3.2 eV, an indirect gap, at an unstated temperature, taken here to be of the form with space group Pnma (quoted by Hanson et al., Advanced Functional Materials, 2017).", "The measured optical gap is about 3.2 eV, taking the gap as indirect, at an unstated temperature, by diffuse reflectance, on a nanocrystalline film, taken here to be of the form with space group Pnma (Lou et al., Scientific Reports, 2014).", "Another published value of the optical gap is 2.97 eV, taking the transition as indirect, at an unstated temperature, from a Tauc plot, on a film, taken here to be of the form with space group Pnma (de Melo et al., arXiv:2104.10245, 2021).", "A measured gap includes the effects of vibrations and of spin–orbit coupling, which usually narrow it, and an optical one is lower again by the exciton's binding. Where the gap is indirect, a value that isn't said to be direct or indirect may be the lowest direct gap.", "A measured optical gap includes the effect of vibrations, which usually narrow it, by as much as 1 eV in the widest gaps. The exciton's binding lowers it too, and only some calculations include that. It can lie above a calculated one where the gap is indirect or forbidden, or where it is read from a Tauc plot, which depends on the kind of transition that is assumed.", "Measured: band gap 3.0 eV (orthorhombic layered).", "Measured: band gap 2.8 eV (powder, diffuse reflectance).", "Measured on MoO3 (orthorhombic alpha-MoO3, Pnma): smallest direct gap 3.2 eV (nanostructure, diffuse reflectance spectroscopy)."], "structure": {"cell": {"a": 13.766, "b": 3.677, "c": 3.907}, "sites": [["Mo", "4c", 0.105, 0.25, 0.0779], ["O", "4c", 0.0889, 0.25, 0.5205], ["O", "4c", 0.2256, 0.25, 0.0345], ["O", "4c", 0.4338, 0.25, 0.4999]], "relaxed_in": "r²SCAN+rVV10", "starting_structure": "a measured one from the Crystallography Open Database"}, "ground_state": {"method": "r²SCAN+rVV10", "program": "dft", "energy_above_hull_meV_per_atom": 24, "band_gap_eV": 2.32, "magnetic_order": "none"}, "notes_on_the_results": {"notes": ["Spin–orbit coupling doesn't change the gap in r²SCAN on this structure, and so is taken not to change HSE06's.", "The remaining notes are on the crystal's structure and ground state.", "The crystal lies 24 meV per atom above another structure of this formula, in space group P2_1/c."]}, "run_times": {"this_property": ["HSE06 single point with band energies (16 atoms, 50 k-points, bands at 2 k-points): 32 s on 16 vCPUs (AMD EPYC).", "r²SCAN single point, 2 runs (16 atoms): 5 s (50 k-points) and 10 s (196 k-points) on 4 vCPUs (AMD EPYC).", "r²SCAN single point with band energies (16 atoms, 50 k-points, bands at 67 k-points): 10 s on 16 vCPUs (Intel Xeon).", "r²SCAN single point with band energies (16 atoms, 50 k-points, bands at 8 k-points): 6 s on 4 vCPUs (AMD EPYC).", "r²SCAN+SOC single point with band energies (16 atoms, 50 k-points, with a search for the band edges): 1.9 min on 16 vCPUs (AMD EPYC).", "Together these used 44 vCPU-minutes.", "Of these, the runs added for a study of the band edges with spin–orbit coupling used 35 vCPU-minutes."]}}